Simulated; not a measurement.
{"formula": "Ba2AgBiO6", "space_group": "C2/m", "property": "relaxed structure and formation energy", "method": {"name": "r²SCAN", "program": "dft", "known_error": "On oxides and halides in our tests, it missed measured formation enthalpies by 0.07 eV per atom and volumes by 1% on average. Its competing phases and elements may have used one too. Put on one zero, their energies agreed within 0.13 meV per atom in nine of ten, but about one magnetic run in fifty ended in another state."}, "notes": ["The values with spin–orbit coupling rest on a further run, with no atom moved. All the others leave it out. In our tests on four compounds of Pb, formation energies lay 0.12 eV per atom below measured enthalpies on average without the coupling, and 0.03 below with it.", "The hull is built from a list of measured and predicted phases of these elements, in the same method. Most of those were relaxed by a learned potential and then loosely by DFT, which in a few left the potential's cell as it was.", "In our tests the cohesive energies of 22 transition metals missed by 0.4 eV per atom on average, and a compound carries its elements' errors in proportion.", "Without spin–orbit coupling, which lowers free atoms of Tl, Pb, Bi and Po, the cohesive energy is too high.", "A label such as O1 counts that element's sites, in the structure's order.", "The formation energy is relative to fcc Ag, bcc Ba, rhombohedral Bi and O₂ molecules.", "Our list of phases has no other structure of this formula, so none was compared.", "In our tests on oxides and fluorides of Cu or Ag that is beyond divalent, the gap in r²SCAN was typically 45 to 65% narrower than HSE06's, which may itself be too wide."], "structure": {"cell": {"a": 11.107, "b": 5.771, "c": 5.784, "beta": 122.13}, "sites": [["Ag", "2a", 0, 0, 0], ["Ba", "4i", 0.2518, 0, 0.7346], ["Bi", "2d", 0, 0.5, 0.5], ["O", "4i", 0.2863, 0, 0.2326], ["O", "8j", 0.0452, 0.243, 0.2861]], "relaxed_in": "r²SCAN", "before_relaxation": {"source": "a calculated one from the Alexandria database", "space_group": "C2/m", "cell": {"a": 11.762, "b": 5.789, "c": 5.615, "beta": 116.21}, "sites": [["Ag", "2a", 0, 0, 0], ["Ba", "4i", 0.2437, 0, 0.7193], ["Bi", "2d", 0, 0.5, 0.5], ["O", "4i", 0.3069, 0, 0.239], ["O", "8j", 0.0635, 0.2408, 0.2982]]}}, "values": {"formation_energy_eV_per_atom": -1.662, "energy_above_hull_meV_per_atom": 34, "cohesive_energy_eV_per_atom": 4.29, "band_gap_eV": 0.85, "gap_is_direct": false, "least_direct_gap_eV": 1.02, "density_g_per_cm3": 7.27, "volume_Å3_per_atom": 15.7, "magnetic_order": "none", "formation_energy_with_spin_orbit_eV_per_atom": -1.618, "band_gap_with_spin_orbit_eV": 0.86, "least_direct_gap_with_spin_orbit_eV": 1.03, "dimensions_of_bonding": 3, "is_polar": false, "nearest_neighbours_Å": {"Ag–O": 2.02, "Bi–O": 2.03, "Ba–O": 2.7}, "neighbours": {"Ag": "6 O (4 at 2.02 and 2 at 2.72 Å) [AgO₄ square]", "Ba": "8 O at 2.70 to 3.12 Å [4 more O at 3.45 to 3.53 Å]", "Bi": "6 O (2 at 2.03 and 4 at 2.15 Å) [BiO₆ octahedron, angles 84 to 96°]", "O1": "1 Bi at 2.03 Å, 4 Ba (1 at 2.70, 2 at 2.94 and 1 at 3.12 Å) and 1 Ag at 2.72 Å", "O2": "1 Ag at 2.02 Å, 1 Bi at 2.15 Å (Ag–O–Bi 156°) and 2 Ba at 2.75 and 2.76 Å"}, "shortest_distances_of_other_pairs_Å": {"Ag–Ba": 3.64, "Ba–Bi": 3.66, "Ba–Ba": 3.95}, "lowest_mixture_of_other_formulas": [{"formula": "Ba4AgBi3O12", "space_group": "Im-3m", "share_of_atoms": 0.667, "formation_energy_eV_per_atom": -1.854, "structure_is_from": "Alexandria"}, {"formula": "BaAg2O4", "space_group": "I4_1/a", "share_of_atoms": 0.233, "formation_energy_eV_per_atom": -1.074, "structure_is_by_analogy": true}, {"formula": "BaO2", "space_group": "I4/mmm", "share_of_atoms": 0.1, "formation_energy_eV_per_atom": -2.087, "structure_is_from": "the Materials Project"}], "energy_above_that_mixture_meV_per_atom": 34}, "notes_on_the_results": {"notes": ["DFT reaches this structure both by itself and after a learned potential has taken the relaxation's first steps. No distortion of lower symmetry was looked for, except any that an order of spins or orbitals brings, so the crystal may be unstable against one.", "Through its 6 O, Ag shares faces with 2 Ba, edges with 4 Ba, and corners with 2 Ba and 6 Bi. Through its 8 O, Ba shares faces with 1 Ag, 2 Ba and 1 Bi, edges with 2 Ag, 2 Ba and 2 Bi, and corners with 1 Ag, 4 Ba and 1 Bi. Through its 6 O, Bi shares faces with 2 Ba, edges with 4 Ba, and corners with 6 Ag and 2 Ba.", "No moments survive from a start with parallel spins.", "The band gap is indirect, from the zone-boundary point k = (1, 0, 0) to a point near k = (0.02, 0.4, 0.49). The least direct gap lies at a point near k = (1, 0.5, −0.5). Here k is in the reciprocal axes of the conventional cell."]}, "run_times": {"relaxation_and_ground_state": ["The learned potential PET-MAD, first guess at the structure, which DFT may not use (10 atoms): 14 s on 4 vCPUs (AMD EPYC).", "r²SCAN single point, 6 runs (10 atoms): from 7 s (72 k-points) to 15 s (60 k-points, spin-polarised) on 4 vCPUs (AMD EPYC), summing to 78 s.", "r²SCAN relaxation (10 atoms, 120 k-points, 7 steps): 11 s on 16 vCPUs (AMD EPYC).", "r²SCAN relaxation, 2 runs (10 atoms): 12 s (60 k-points, 2 steps) and 13 s (32 k-points, 8 steps) on 4 vCPUs (AMD EPYC).", "r²SCAN single point with band energies (10 atoms, 144 k-points, bands at 231 k-points): 12 s on 16 vCPUs (AMD EPYC).", "r²SCAN single point with band energies, 2 runs (10 atoms, 144 k-points): 11 s (bands at 30 k-points) and 14 s (bands at 40 k-points) on 4 vCPUs (AMD EPYC).", "r²SCAN+SOC single point with band energies (10 atoms, 72 k-points, bands at 13 k-points): 11 s on 16 vCPUs (AMD EPYC).", "Together these used 19 vCPU-minutes."]}}